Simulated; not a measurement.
{"formula": "K3ScTe3", "space_group": "C2/m", "property": "spin–orbit splittings at the band edges", "method": {"name": "r²SCAN with spin–orbit coupling", "program": "dft", "known_error": "In our tests on 11 semiconductors with no atom heavier than tellurium, r²SCAN's split-off energies were typically 5% under the measured ones (in Carrier and Wei, arXiv:cond-mat/0403409), while its gaps are usually too narrow, and its spin splittings have had only one test against measurement (Sakano et al., arXiv:1205.3005)."}, "notes": ["The bands, and so the gap, were made self-consistent with spin–orbit coupling, with no atom moved.", "The crystal has an inversion, which with time reversal keeps every level twofold, so no band's spins are split.", "Coordinates of k are in the reciprocal axes of the conventional cell.", "The remaining notes are on the crystal's structure and ground state.", "The gap in r²SCAN+rVV10 is typically 20 to 30% too narrow, by our tests."], "values": {"r²SCAN_gap_without_the_coupling_eV": 2.04, "r²SCAN_gap_with_the_coupling_eV": 1.94, "valence_top_at": "zone-boundary point k = (0, 1, 0)", "conduction_bottom_at": "zone-boundary point k = (0, 1, 0.5)", "valence_spin_splitting_meV": 0, "valence_spin_splitting_coefficient_α_eV_Å": 0, "conduction_spin_splitting_meV": 0, "conduction_spin_splitting_coefficient_α_eV_Å": 0}, "structure": {"cell": {"a": 9.55, "b": 14.431, "c": 8.451, "beta": 100.15}, "sites": [["K", "4g", 0, 0.1726, 0], ["K", "4h", 0, 0.2438, 0.5], ["K", "4i", 0.3963, 0, 0.1363], ["Sc", "4i", 0.1749, 0, 0.646], ["Te", "4i", 0.109, 0, 0.3074], ["Te", "8j", 0.1941, 0.3445, 0.2199]], "relaxed_in": "r²SCAN+rVV10", "starting_structure": "a calculated one from the Alexandria database"}, "ground_state": {"method": "r²SCAN+rVV10", "program": "dft", "energy_above_hull_meV_per_atom": 38, "magnetic_order": "none"}, "notes_on_the_results": {"notes": ["Without the coupling, the valence edge at the zone-boundary point k = (0, 1, 0.5) has three levels within 390 meV. With it, the second pair of levels there lies 224 meV lower than the first, and the third 446 meV lower. The closest fit to one threefold level has a split-off energy of 204 meV. That doesn't count as a value, since levels so far apart may be unrelated, and fit by chance.", "Without the coupling, the conduction edge isn't a threefold level that lies clear of the other bands, so it gets no split-off energy."]}, "run_times": {"this_property": ["r²SCAN single point (14 atoms, 16 k-points): 15 s on 4 vCPUs (Intel Xeon).", "r²SCAN single point (14 atoms, 80 k-points): 10 s on 16 vCPUs (AMD EPYC).", "r²SCAN single point with band energies (14 atoms, 16 k-points, bands at 49 k-points): 11 s on 16 vCPUs (AMD EPYC).", "r²SCAN single point with band energies (14 atoms, 16 k-points, bands at 5 k-points): 10 s on 4 vCPUs (Intel Xeon).", "r²SCAN+SOC single point with band energies (14 atoms, 16 k-points, with a search for the band edges over many further k-points): 40 s on 16 vCPUs (Intel Xeon).", "Together these used 18 vCPU-minutes."]}}